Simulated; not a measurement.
{"formula": "SrZn(SeO3)2", "space_group": "P2_1/c", "property": "vacancy", "of": {"defect": "O vacancy", "site": ["O", "4e", 0.1006, 0.5186, 0.727], "charge": 0}, "method": {"name": "r²SCAN supercell, relaxed in a fixed cell", "program": "dft", "known_error": "In 25 pure metals the vacancy's energy was 0.3 eV from the measured one on average and up to 1.1 eV off, and O's in twelve oxides 0.8 eV and up to 1.9; no alloy or metallic compound was checked, and of magnetic compounds only two oxides, whose O vacancies were 0.3 and 0.9 eV too high."}, "notes": ["It is in a supercell of 120 atoms that repeats every 10.8 Å.", "In the compound the chemical potential of O is at most its element's, and wherever it is lower, the vacancy costs less by as much.", "Only the neutral defect was calculated, though in a crystal with a gap a charged one may cost less.", "An element's sites are numbered in the order in which the structure lists them.", "The remaining notes are on the crystal's structure and ground state.", "The gap in r²SCAN is typically 20 to 30% too narrow, by our tests."], "structure": {"cell": {"a": 4.511, "b": 14.936, "c": 10.025, "beta": 111.47}, "sites": [["Sr", "4e", 0.215, 0.1172, 0.4562], ["Zn", "4e", 0.0065, 0.1495, 0.7716], ["Se", "4e", 0.1295, 0.6949, 0.4394], ["Se", "4e", 0.4718, 0.504, 0.7221], ["O", "4e", 0.0828, 0.2113, 0.9506], ["O", "4e", 0.1006, 0.5186, 0.727], ["O", "4e", 0.1589, 0.1839, 0.2211], ["O", "4e", 0.2246, 0.6938, 0.9263], ["O", "4e", 0.3326, 0.5363, 0.1099], ["O", "4e", 0.4192, 0.115, 0.752]], "relaxed_in": "r²SCAN", "starting_structure": "a measured one from the Crystallography Open Database"}, "values": {"formation_energy_with_its_atom_put_in_its_element_eV": 2.75, "the_same_with_no_atom_moved_eV": 3.39, "element_as": "O₂ molecules", "change_of_net_moment_muB": 0.0}, "ground_state": {"method": "r²SCAN", "program": "dft", "energy_above_hull_meV_per_atom": 0, "magnetic_order": "none"}, "notes_on_the_results": {"notes": ["Of the sites that DFT relaxed, the cheapest is O2.", "Relaxing moves the nearest atoms: 1 Se by 0.31 Å inwards; 1 Zn by 0.27 Å outwards. The distances that shorten by 0.4 Å or more, to under 3.6 Å, are 1 O–Zn from 2.63 to 2.10 Å and 1 O–Zn from 2.68 to 2.23 Å.", "The crystal's gap in r²SCAN is 4.88 eV, and the vacancy leaves 2.0 electrons in it, about 1.9 eV above the valence band. Its empty levels lie down to about 0.2 eV under the conduction band.", "A learned potential (PET-OMat) gave DFT its first guesses, and found no other low minimum by pushing the atoms around this vacancy. From the undistorted crystal, DFT reached the same energy. Also relaxed: O3 from its first guess, at the same energy (its largest move is O's 0.20 Å and its highest filled level lies about 2.0 eV above the valence band); O5, 0.15 eV higher (its largest move is O's 0.40 Å and its highest filled level lies about 1.8 eV above the valence band); O6, 0.20 eV higher (its largest move is Zn's 0.37 Å, its shortest new contact is Se–Zn at 2.61 Å and its highest filled level lies about 1.5 eV above the valence band); O4 from a pushed guess, 0.20 eV higher; O3 from a pushed guess, 0.20 eV higher; O1, 0.33 eV higher; O4 from its first guess, 0.36 eV higher."]}, "run_times": {"this_property": ["The learned potential PET-OMat, relaxations of a supercell with a vacancy (119 atoms, 6 defect positions): 6.7 min on 16 vCPUs (AMD EPYC).", "r²SCAN relaxation in a fixed cell, 15 runs (4 k-points): from 59 s (119 atoms, 8 steps) to 1.7 min (119 atoms, 12 steps) on 16 vCPUs (AMD EPYC), summing to 20 min.", "r²SCAN single point, 37 runs: from 16 s (40 atoms, 24 k-points) to 76 s (119 atoms, 4 k-points, spin-polarised) on 16 vCPUs (AMD EPYC), summing to 34 min.", "r²SCAN single point (40 atoms, 12 k-points): 19 s on 4 vCPUs (AMD EPYC).", "Together these used 16 vCPU-hours.", "Its runs, timed or not, include those on the perfect crystal, but not any shared ones behind its element's energy."]}}